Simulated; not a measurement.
{"material": "amorphous SiO₂/largely crystalline HfO₂ with an oxide layer of In, at 3.6×10¹⁴ cations/cm²", "family": "thinner and thicker dipole layers between amorphous silica and largely crystalline hafnia", "design": {"dopant": "In", "codopant": null, "share": 50, "cations": 4}, "added_cations_1e14_per_cm2": {"In": 3.63}, "method": "Learned potentials made this structure. NEP89 quenched the two films, and PET-MAD relaxed them, and then, with every mass set to 25 u, melted the middle of the stack at 5000 K, held it at 3200 K for 4.5 ps, cooled it to 1400 K in 9 ps and then to 100 K, and relaxed it. r²SCAN at 500 eV (PAW, Γ point, dipole correction) then relaxed it for up to 12 steps, towards 0.12 eV/Å. Atoms tagged 0 stayed where the potentials put them, and those tagged 2 moved as one body. The undoped stacks' and crystalline oxides' values were calculated beforehand in the DFT code, with the same PAW files. A threshold shift is the vacuum step of a blank, which is the same stack with a layer of HfO₂, less this stack's. The blank's layer has as many cations as this one. What HSE06 adds to the blank is taken from a blank with eight. No cell was tested for whether bonds still join the silica to the hafnia.", "check_against_measurements": "At this dose the method failed its check. With La, Al and Y, mean shifts from the blank were 0.165 V off, where predicting no shift gives 0.166, though the three came out in the measured order. From the stack with no layer, which wasn't the check's zero, they were 0.05 V off. The measured values were interpolated or scaled from other doses, and the other elements and quantities are unchecked at this one. No measured shift was compared for In.", "limits": "There is no silicon channel, gate metal or fixed charge, and the layer was put at the interface by hand. The potentials have no explicit long-range electrostatics. PET-MAD's energies favour large dipoles more than r²SCAN's do, so it probably exaggerates differences between layers. The slab's free faces can set its gap. The melt's height is fixed by an assumed volume for each oxide, which the added thickness mostly repeats.", "note": "This is one small glass. Its step scatters from glass to glass by 0.6 to 1.2 V, depending on the layer, so only the mean of many is a prediction. A state's shares are as the DFT code divides it among the atoms, and another division would give other shares.", "zero_of_the_shifts": "The blank only adds HfO₂ to HfO₂, which should shift nothing, yet its vacuum step lies 0.21 ± 0.05 V from that of the stack with no layer, for an unknown cause. So the zero of these shifts is unsure by about that much, and those from the blank were mostly more negative than the measured ones. This layer's mean shift is negative from the blank and positive from the stack with no layer, so the calculation doesn't show which way it moves a threshold.", "threshold_shift_of_all_cells_V": {"mean": -0.152, "standard_error": 0.062, "cells": 127, "mean_from_the_stack_with_no_layer": 0.06}, "r2SCAN": {"vacuum_step_hafnia_less_silica_eV": -1.26, "slab_gap_eV": 2.912, "highest_filled_state_shares": {"Si": 0.02, "O": 0.95, "Hf": 0.01, "In": 0.01}, "lowest_empty_state_shares": {"Si": 0.02, "O": 0.5, "Hf": 0.06, "In": 0.42}, "threshold_shift_V": 0.248, "largest_force_left_eV_per_angstrom": 0.092, "dopants": {"In": {"effective_coordination_number": 4.6, "oxygen_bond_angstrom": 2.124, "share_of_its_oxygens_on_Si": 0.35, "share_of_its_oxygens_on_Hf": 0.71}}, "Si_O_Si_bridges": 45, "oxygens_on_one_Si": 6, "O_O_bonds": 0}, "structure_from_the_learned_potentials": {"cell_angstrom": [10.5, 10.5, 28.0], "elements": "Si O Si Si Si O O O O Si O O Si O O O O O Si O O Si O O Si Si O Si O Si O O O O Si O O Si O Si O O O Si Si O Si Si Si O Si O O O Si O O O O O O O O Si O O O O O Si O O Hf O Hf O O O O O O Hf O O O Hf Hf O Hf O O Hf Hf Hf O O Hf O Hf O O Hf Hf Hf O Hf O O O Hf O O Hf Hf Hf O O O O O O Hf O O Hf O O O O O O O O O O Hf O O Hf Hf O O O O In O O In O In O In O O", "tags": "0000100111000100000111001101100111011011100001101100001110011011110010002212121222122121222221112111211221222211221221211221112222211111121111111111111111", "positions_angstrom": [[8.664, 9.329, 6.323], [10.185, 8.838, 6.262], [7.684, 6.596, 6.176], [7.259, 2.282, 8.602], [6.724, 9.225, 11.06], [2.057, 10.131, 6.244], [5.978, 1.662, 7.809], [2.461, 5.674, 11.269], [4.298, 7.008, 12.469], [2.689, 2.316, 9.249], [9.453, 3.037, 5.33], [3.985, 9.291, 7.72], [4.941, 5.082, 6.35], [9.99, 9.936, 9.951], [10.035, 4.465, 7.579], [1.264, 8.725, 8.308], [8.048, 9.364, 7.843], [1.68, 3.224, 8.376], [7.469, 8.053, 8.643], [3.733, 9.585, 12.748], [3.639, 7.435, 9.814], [2.154, 9.432, 12.321], [6.226, 5.941, 5.833], [8.746, 0.332, 5.713], [5.171, 4.322, 9.286], [3.909, 6.375, 11.024], [8.416, 2.32, 7.487], [9.01, 0.562, 10.662], [4.051, 3.171, 9.499], [5.539, 1.998, 6.263], [4.389, 0.881, 5.992], [0.509, 7.104, 17.091], [0.358, 7.412, 10.45], [8.047, 1.473, 9.734], [3.386, 0.126, 7.034], [2.018, 1.889, 10.663], [0.388, 4.895, 9.982], [2.026, 5.938, 6.197], [7.815, 10.346, 11.511], [4.819, 8.4, 13.132], [6.66, 3.664, 9.233], [6.88, 1.986, 5.34], [7.811, 8.13, 5.575], [4.512, 8.522, 9.021], [0.859, 4.606, 8.493], [10.003, 1.527, 11.505], [1.064, 1.687, 11.999], [1.22, 8.806, 6.687], [0.78, 5.986, 11.112], [5.039, 5.313, 10.579], [9.922, 4.499, 5.95], [8.8, 5.603, 5.554], [1.813, 5.718, 7.798], [5.887, 7.891, 8.502], [1.062, 7.508, 14.392], [1.304, 2.804, 13.1], [0.313, 5.525, 12.552], [4.932, 5.23, 7.953], [3.539, 5.602, 5.731], [2.0, 9.396, 10.702], [1.424, 0.284, 12.777], [0.9, 5.006, 5.433], [5.317, 9.505, 10.206], [0.729, 8.871, 9.831], [7.68, 8.167, 10.23], [1.676, 6.005, 14.905], [4.967, 3.49, 6.039], [1.839, 7.519, 5.944], [1.688, 8.702, 15.276], [8.409, 1.913, 5.916], [7.998, 6.759, 7.791], [3.024, 1.074, 8.277], [6.157, 5.283, 21.145], [7.269, 3.534, 20.854], [4.543, 0.024, 18.571], [9.99, 0.031, 20.657], [10.386, 4.391, 16.633], [7.6, 1.784, 22.668], [7.92, 3.459, 17.173], [4.791, 1.781, 22.62], [9.989, 3.526, 20.652], [3.493, 0.031, 22.243], [5.284, 4.084, 16.804], [2.021, 0.03, 20.851], [7.271, 0.036, 20.855], [1.823, 8.747, 17.244], [0.906, 1.78, 21.133], [5.816, 1.807, 15.086], [0.907, 8.781, 21.136], [2.349, 8.782, 22.666], [2.348, 1.783, 22.659], [8.745, 3.531, 22.241], [0.907, 5.28, 21.134], [9.577, 3.57, 18.491], [5.825, 7.037, 17.155], [5.835, 10.265, 16.989], [6.158, 8.785, 21.143], [4.082, 4.229, 13.88], [9.726, 6.969, 18.598], [5.792, 5.2, 19.031], [4.741, 0.034, 20.66], [4.386, 7.029, 18.547], [1.764, 5.405, 17.177], [8.744, 0.033, 22.243], [7.602, 5.282, 22.67], [1.941, 1.683, 17.398], [10.043, 1.782, 22.613], [4.792, 5.282, 22.619], [2.019, 7.031, 20.852], [6.155, 1.784, 21.144], [3.019, 7.029, 17.058], [2.611, 3.492, 16.913], [3.494, 7.03, 22.244], [3.491, 3.531, 22.243], [9.7, 10.438, 18.514], [9.988, 7.03, 20.652], [4.791, 8.78, 22.616], [3.322, 1.731, 18.811], [2.348, 5.281, 22.665], [0.679, 0.073, 17.141], [5.805, 1.823, 18.86], [8.747, 7.031, 22.244], [7.601, 8.787, 22.67], [8.718, 1.68, 18.751], [4.335, 3.583, 18.563], [3.253, 5.252, 18.742], [4.74, 7.031, 20.66], [10.043, 5.279, 22.609], [4.74, 3.531, 20.661], [2.02, 3.533, 20.848], [10.043, 8.776, 22.612], [0.608, 5.253, 18.961], [8.354, 10.277, 16.911], [5.893, 8.814, 19.039], [0.665, 2.055, 18.88], [7.162, 8.65, 17.419], [8.328, 6.92, 16.924], [7.269, 7.034, 20.86], [5.619, 3.79, 14.89], [7.016, 5.298, 17.378], [3.256, 0.195, 16.726], [8.568, 8.676, 18.849], [3.36, 8.885, 18.682], [0.607, 8.761, 19.009], [4.72, 0.042, 15.212], [7.255, 5.009, 15.121], [4.998, 8.598, 14.719], [9.309, 5.695, 15.297], [9.951, 7.371, 14.445], [7.185, 1.532, 17.229], [6.268, 8.647, 12.486], [2.108, 4.631, 13.363], [1.57, 8.024, 12.892], [8.506, 5.29, 18.846]]}, "structure_after_r2SCAN": {"cell_angstrom": [10.5, 10.5, 28.0], "elements": "Si O Si Si Si O O O O Si O O Si O O O O O Si O O Si O O Si Si O Si O Si O O O O Si O O Si O Si O O O Si Si O Si Si Si O Si O O O Si O O O O O O O O Si O O O O O Si O O Hf O Hf O O O O O O Hf O O O Hf Hf O Hf O O Hf Hf Hf O O Hf O Hf O O Hf Hf Hf O Hf O O O Hf O O Hf Hf Hf O O O O O O Hf O O Hf O O O O O O O O O O Hf O O Hf Hf O O O O In O O In O In O In O O", "tags": "0000100111000100000111001101100111011011100001101100001110011011110010002212121222122121222221112111211221222211221221211221112222211111121111111111111111", "positions_angstrom": [[8.664, 9.329, 6.323], [10.185, 8.838, 6.262], [7.684, 6.596, 6.176], [7.259, 2.282, 8.602], [6.701, 9.21, 11.075], [2.057, 10.131, 6.244], [5.978, 1.662, 7.809], [2.332, 5.807, 11.269], [4.204, 7.13, 12.464], [2.683, 2.317, 9.252], [9.453, 3.037, 5.33], [3.985, 9.291, 7.72], [4.941, 5.082, 6.35], [9.954, 9.966, 9.898], [10.035, 4.465, 7.579], [1.264, 8.725, 8.308], [8.048, 9.364, 7.843], [1.68, 3.224, 8.376], [7.469, 8.053, 8.643], [3.562, 9.634, 12.865], [3.604, 7.469, 9.805], [1.996, 9.464, 12.33], [6.226, 5.941, 5.833], [8.746, 0.332, 5.713], [5.144, 4.338, 9.303], [3.814, 6.425, 11.046], [8.416, 2.32, 7.487], [8.97, 0.553, 10.643], [4.041, 3.167, 9.511], [5.539, 1.998, 6.263], [4.389, 0.881, 5.992], [-0.356, 7.371, 16.889], [0.242, 7.445, 10.345], [7.987, 1.439, 9.728], [3.386, 0.126, 7.034], [1.988, 1.899, 10.663], [0.349, 4.893, 9.961], [2.026, 5.938, 6.197], [7.804, 10.323, 11.511], [4.756, 8.482, 13.19], [6.638, 3.663, 9.249], [6.88, 1.986, 5.34], [7.811, 8.13, 5.575], [4.512, 8.522, 9.021], [0.859, 4.606, 8.493], [9.94, 1.55, 11.454], [0.981, 1.736, 11.967], [1.22, 8.806, 6.687], [0.674, 6.049, 11.037], [4.934, 5.343, 10.585], [9.922, 4.499, 5.95], [8.8, 5.603, 5.554], [1.813, 5.718, 7.798], [5.887, 7.891, 8.502], [0.532, 7.643, 14.254], [1.136, 2.859, 13.065], [0.065, 5.633, 12.433], [4.932, 5.23, 7.953], [3.539, 5.602, 5.731], [1.929, 9.415, 10.713], [1.333, 0.349, 12.779], [0.9, 5.006, 5.433], [5.3, 9.502, 10.216], [0.683, 8.9, 9.799], [7.653, 8.151, 10.24], [1.107, 6.184, 14.881], [4.967, 3.49, 6.039], [1.839, 7.519, 5.944], [1.01, 8.914, 15.128], [8.409, 1.913, 5.916], [7.998, 6.759, 7.791], [3.024, 1.074, 8.277], [5.252, 5.573, 20.985], [6.363, 3.824, 20.695], [3.662, 0.303, 18.418], [9.084, 0.321, 20.497], [9.573, 4.665, 16.5], [6.694, 2.074, 22.509], [7.083, 3.728, 16.994], [3.885, 2.071, 22.461], [9.084, 3.816, 20.493], [2.587, 0.321, 22.084], [4.501, 4.313, 16.627], [1.115, 0.32, 20.692], [6.365, 0.326, 20.695], [0.96, 9.024, 17.099], [-0.0, 2.07, 20.974], [5.166, 1.967, 14.994], [0.002, 9.071, 20.976], [1.443, 9.072, 22.506], [1.442, 2.073, 22.5], [7.839, 3.821, 22.082], [0.001, 5.57, 20.975], [8.725, 3.841, 18.323], [4.968, 7.277, 17.033], [4.969, 10.55, 16.881], [5.252, 9.075, 20.983], [3.664, 4.478, 13.691], [8.861, 7.27, 18.43], [4.93, 5.464, 18.87], [3.836, 0.324, 20.501], [3.537, 7.311, 18.419], [0.943, 5.662, 17.074], [7.839, 0.323, 22.084], [6.696, 5.572, 22.511], [1.098, 1.964, 17.197], [9.137, 2.072, 22.453], [3.886, 5.572, 22.459], [1.114, 7.321, 20.693], [5.249, 2.074, 20.984], [2.158, 7.317, 16.983], [1.801, 3.771, 16.738], [2.588, 7.32, 22.085], [2.585, 3.821, 22.084], [8.809, 10.703, 18.332], [9.082, 7.32, 20.493], [3.885, 9.07, 22.456], [2.44, 1.995, 18.63], [1.442, 5.571, 22.505], [-0.164, 0.334, 16.996], [4.936, 2.12, 18.711], [7.841, 7.321, 22.084], [6.695, 9.077, 22.51], [7.85, 1.955, 18.586], [3.499, 3.844, 18.385], [2.41, 5.504, 18.601], [3.834, 7.321, 20.5], [9.137, 5.569, 22.45], [3.834, 3.821, 20.501], [1.114, 3.823, 20.688], [9.137, 9.066, 22.452], [-0.262, 5.567, 18.823], [7.503, 10.555, 16.729], [5.003, 9.076, 18.87], [-0.187, 2.378, 18.676], [6.264, 8.926, 17.188], [7.496, 7.22, 16.719], [6.364, 7.324, 20.7], [5.091, 3.963, 14.782], [6.186, 5.585, 17.233], [2.446, 0.492, 16.491], [7.661, 8.953, 18.65], [2.462, 9.203, 18.534], [-0.298, 9.018, 18.842], [3.97, 0.204, 15.03], [6.566, 5.33, 14.976], [4.926, 8.823, 14.762], [8.565, 6.065, 15.187], [9.429, 7.508, 14.113], [6.315, 1.802, 17.057], [6.194, 8.703, 12.514], [1.675, 4.764, 13.426], [1.327, 8.08, 12.848], [7.65, 5.584, 18.672]]}, "run_times": ["melt and quench of 2 cells with the learned potential PET-MAD, 64 runs (154 atoms): 1,990 to 5,156 s each on 4 vCPUs (AMD EPYC, Intel Xeon).", "r²SCAN relaxation, 127 runs (154 atoms): 94 to 569 s each on 16 vCPUs (AMD EPYC, Intel Xeon).", "HSE06 single point, 4 runs (154 atoms): 332 to 412 s each on 16 vCPUs (AMD EPYC)."]}